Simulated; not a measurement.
{"formula": "CaNi3Ge2", "space_group": "P6/mmm", "property": "band gap", "method": {"name": "HSE06, without phonons or spin–orbit coupling", "program": "dft", "known_error": "In our tests HSE06 closed several narrow gaps, of up to 0.3 eV, and an optical one of 0.75 eV. A zero can also be false where the real crystal has a lower symmetry."}, "caution": "The crystal's structure or ground state is in some doubt; see the notes after the results.", "structure": {"cell": {"a": 5.297, "c": 3.669}, "sites": [["Ca", "1a", 0, 0, 0], ["Ni", "3g", 0.5, 0, 0.5], ["Ge", "2c", "1/3", "2/3", 0]], "relaxed_in": "r²SCAN", "starting_structure": "a calculated one from the Alexandria database"}, "values": {"band_gap_eV": 0.0}, "ground_state": {"method": "r²SCAN", "program": "dft", "energy_above_hull_meV_per_atom": 41, "band_gap_eV": 0.0, "magnetic_order": "none"}, "notes_on_the_results": {"notes": ["The remaining notes are on the crystal's structure and ground state.", "The crystal lies 41 meV per atom above another structure of this formula, one built by analogy with a form of SrNi₃Ge₂, in space group P6_3/mmc."]}, "run_times": {"this_property": ["HSE06 single point with band energies (6 atoms, 200 k-points, bands at 9 k-points): 37 s on 16 vCPUs (Intel Xeon)."]}}